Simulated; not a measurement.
{"formula": "Ba3Au3P2", "space_group": "Cmcm", "property": "relaxed structure and formation energy", "method": {"name": "r²SCAN+rVV10", "program": "dft"}, "notes": ["A learned potential took the relaxation's first steps, and DFT finished it. No distortion of lower symmetry was looked for, except any that an order of spins or orbitals brings, so the crystal may be unstable against one.", "The values with spin–orbit coupling rest on a further run, with no atom moved. All the others leave it out.", "The hull is built from a list of measured and predicted phases of these elements, in the same method. Most of those were relaxed by a learned potential and then loosely by DFT, which in a few left the potential's cell as it was.", "In our tests the cohesive energies of 22 transition metals missed by 0.4 eV per atom on average, and a compound carries its elements' errors in proportion.", "The states at the Fermi level are averaged over about 0.1 eV.", "A label such as Ba1 counts that element's sites, in the structure's order.", "The formation energy is relative to bcc Ba, fcc Au and black P (measured enthalpies usually start from red P or else from white P, which lies higher).", "Our list of phases has no other structure of this formula, so none was compared."], "values": {"formation_energy_eV_per_atom": -0.934, "energy_above_hull_meV_per_atom": 68, "cohesive_energy_eV_per_atom": 4.09, "band_gap_eV": 0.0, "states_at_fermi_level_per_eV_per_atom": 0.31, "unenhanced_sommerfeld_coefficient_mJ_per_K2_per_mol_of_atoms": 0.74, "density_g_per_cm3": 7.79, "volume_Å3_per_atom": 28.38, "magnetic_order": "none", "formation_energy_with_spin_orbit_eV_per_atom": -0.932, "band_gap_with_spin_orbit_eV": 0.0, "states_at_fermi_level_with_spin_orbit_per_eV_per_atom": 0.28, "dimensions_of_bonding": 3, "is_polar": false, "nearest_neighbours_Å": {"Au–P": 2.43, "Ba–Au": 3.31, "Ba–P": 3.35}, "neighbours": {"Ba1": "5 Au (2 at 3.31, 1 at 3.33 and 2 at 3.46 Å) and 4 P at 3.36 Å", "Ba2": "4 P (1 at 3.35, 1 at 3.37 and 2 at 3.44 Å) and 7 Au at 3.41 to 3.56 Å", "Au1": "7 Ba (1 at 3.33, 2 at 3.46 and 4 at 3.56 Å)", "Au2": "2 P at 2.43 Å (128° apart), 1 Au at 2.88 Å and 1 Ba at 3.31 Å", "P": "2 Au at 2.43 Å (128° apart) and 6 Ba at 3.35 to 3.44 Å"}, "lowest_mixture_of_other_formulas": [{"formula": "BaAuP", "space_group": "P6_3/mmc", "share_of_atoms": 0.562, "formation_energy_eV_per_atom": -1.039, "structure_is_from": "the Materials Project"}, {"formula": "BaAu2", "space_group": "P6/mmm", "share_of_atoms": 0.263, "formation_energy_eV_per_atom": -0.771, "structure_is_from": "the Materials Project"}, {"formula": "Ba8AuP5", "space_group": "I-4", "share_of_atoms": 0.175, "formation_energy_eV_per_atom": -1.233, "structure_is_from": "Alexandria"}], "energy_above_that_mixture_meV_per_atom": 68}, "structure": {"cell": {"a": 4.368, "b": 12.009, "c": 17.313}, "sites": [["Ba", "4c", 0, 0.1099, 0.25], ["Ba", "8f", 0, 0.3646, 0.0891], ["Au", "4c", 0, 0.8329, 0.25], ["Au", "8f", 0, 0.0836, 0.0596], ["P", "8f", 0, 0.356, 0.6043]], "relaxed_in": "r²SCAN+rVV10", "before_relaxation": {"source": "a calculated one from the Alexandria database", "space_group": "Cmcm", "cell": {"a": 4.42, "b": 12.199, "c": 17.651}, "sites": [["Ba", "4c", 0, 0.1119, 0.25], ["Ba", "8f", 0, 0.3644, 0.087], ["Au", "4c", 0, 0.8343, 0.25], ["Au", "8f", 0, 0.0832, 0.0604], ["P", "8f", 0, 0.3562, 0.6051]]}}, "notes_on_the_results": {"notes": ["Through its 4 P, each Ba shares edges with 4 Ba, and corners with 12 Ba (Ba–P–Ba 79 to 140°). That count leaves out Au.", "No lower state came from starting with parallel spins."], "on_the_method": {"known_error": "On compounds with a large volume per atom in our tests, it missed measured formation enthalpies by 0.06 eV per atom and volumes by 1.7% on average. Its competing phases and elements may have used any of our builds. Put on one zero, their energies agreed within 0.13 meV per atom in nine of ten, but about one magnetic run in fifty ended in another state."}}, "run_times": {"relaxation_and_ground_state": ["The learned potential PET-MAD, first guess at the structure, which DFT may not use (16 atoms): 12 s on 4 vCPUs (Intel Xeon).", "r²SCAN+rVV10 single point (16 atoms, 24 k-points, spin-polarised): 17 s on 4 vCPUs (Intel Xeon).", "r²SCAN+rVV10 single point, 4 runs (16 atoms): from 7 s (96 k-points, spin-polarised, light settings) to 15 s (192 k-points) on 16 vCPUs, summing to 40 s.", "r²SCAN+rVV10 relaxation (16 atoms, 108 k-points, 5 steps): 23 s on 16 vCPUs (Intel Xeon).", "r²SCAN+rVV10 single point with band energies (16 atoms, 120 k-points, bands at 112 k-points): 17 s on 16 vCPUs (AMD EPYC).", "r²SCAN+rVV10 single point with density of states (16 atoms, 54 k-points, 432-point k-mesh for the density of states): 21 s on 16 vCPUs (Intel Xeon).", "r²SCAN+rVV10+SOC single point with density of states (16 atoms, 54 k-points, 432-point k-mesh for the density of states): 65 s on 16 vCPUs (Intel Xeon).", "Together these used 46 vCPU-minutes."]}}